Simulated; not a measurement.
{"formula": "Pt(HF2)F4", "space_group": "C2/m", "property": "refractive index and optical absorption", "method": {"name": "r²SCAN+rVV10 by independent particles, moved to HSE06's gap, without excitons, local fields, phonons or spin–orbit coupling", "program": "dft", "known_error": "We have no test on magnets, and in our tests on 54 other crystals with direct gaps over 1.2 eV, it missed the refractive index measured below the gap by 3% on average."}, "notes": ["Spin–orbit coupling, which is left out, may change the gap and this spectrum.", "The onsets share the error of HSE06's gap. In our one test on a magnet of a 4d or 5d metal HSE06's gap was about 2 eV wider than the measured one, and in 44 magnetic insulators of 3d metals it missed by 0.7 eV on average.", "The remaining notes are on the crystal's structure and ground state.", "Without a U, the gap in r²SCAN+rVV10 of a compound with moments on an open d shell can be several times too narrow.", "With spin–orbit coupling a gap in r²SCAN+rVV10 is usually too narrow, so it needn't be nearer the real one than the gap without.", "The magnetic orders were compared without spin–orbit coupling, which is strong on Pt, and can change which is lowest.", "r²SCAN+rVV10 can choose the wrong magnetic order, or give one to a crystal that really has none."], "caution": "Some of these results are doubtful; see the notes after them.", "structure": {"cell": {"a": 4.976, "b": 8.273, "c": 5.249, "beta": 117.4}, "sites": [["Pt", "2a", 0, 0, 0], ["H", "2c", 0, 0, 0.5], ["F", "4i", 0.1777, 0, 0.7364], ["F", "8j", 0.229, 0.3412, 0.7686]], "relaxed_in": "r²SCAN+rVV10", "starting_structure": "a calculated one from the Alexandria database"}, "values": {"refractive_index_at_long_wavelengths": 1.89, "electronic_permittivity": 3.59, "refractive_index_at_589_nm": 2.49, "refractive_index_at_589_nm_by_polarisation": {"at 23° from c": 1.91, "at 50° from a": 2.61, "along b": 2.85}, "birefringence_at_long_wavelengths": 0.385, "birefringence_at_589_nm": 0.935, "abbe_number": null, "onset_of_direct_absorption_at_1_per_μm_eV": 2.1, "onset_above_band_gap_eV": 0.01, "onset_of_direct_absorption_at_10_per_μm_eV": 2.21, "direct_absorption_at_589_nm_per_μm": 1.2, "efficiency_of_an_ideal_solar_cell_0.5_μm_thick_by_direct_absorption_percent": 15.6}, "ground_state": {"method": "r²SCAN+rVV10", "program": "dft", "energy_above_hull_meV_per_atom": 4, "magnetic_order": "antiferromagnetic"}, "notes_on_the_results": {"notes": ["Every transition is moved up by 1.42 eV, which makes the least direct gap 2.09 eV, as in HSE06. That is also its band gap.", "The transition across r²SCAN+rVV10's least direct gap is forbidden or nearly so: its Kane energy 2|p|²/m is under 0.01 eV. No transition at that point up to 3.0 eV higher has a mean Kane energy of 1 eV.", "Some polarisation reaches 1 per μm at 2.09 eV, and at 2.21 eV all of them do, a spread of 0.12 eV. The first polarisation lies along b and the last nearly perpendicular to the ab plane, 90° apart.", "Up to 9 eV, the mean ε₂, smoothed by 0.1 eV, has peaks of 4.0 at 2.3 eV, 5.7 at 3.9 eV, 3.4 at 7.4 eV and 8.7 at 8.7 eV.", "Light of 589 nm lies above the direct gap, so the index there is the real part of a complex one, which we haven't tested and which can change fast with the wavelength. The mean index doesn't rise from 656 nm to 486, where it is 2.15 and 1.51, so it has no Abbe number.", "Sunlight (AM1.5G) offers 12.8 mA/cm² above the band gap of 2.09 eV, of which a film 500 nm thick on a mirror, with no reflection at its front, absorbs 9.6. With only the radiative loss of a perfect absorber with that gap, a film's efficiency would be 15.6%. That is as uncertain as the absorption near the edge.", "The shift exceeds the gap that it corrects, so the strength of the absorption near the edge is uncertain. Where that absorption is strong, the index is uncertain too, even at long wavelengths. In a magnet one shift for all transitions is crude, and those within an ion's own shell, which colour many such crystals, are missing. Local fields would lower the index and the absorption most for light polarised perpendicular to its chains. If p, d or f levels of Pt form a band edge, spin–orbit coupling mixes them, which can brighten a weak or forbidden transition, though not one that parity forbids, and can shrink the spread between polarisations."]}, "run_times": {"this_property": ["HSE06 single point with band energies (16 atoms, 42 k-points, bands at 10 k-points, spin-polarised): 22 s on 16 vCPUs (AMD EPYC).", "r²SCAN+rVV10 single point with independent-particle optics (16 atoms, 256 k-points, 115 bands, k·p interpolation between the k-points, spin-polarised): 46 s on 16 vCPUs (AMD EPYC).", "r²SCAN+rVV10 single point with independent-particle optics (16 atoms, 256 k-points, 1 k-point for the optics, 31 empty bands, spin-polarised): 20 s on 16 vCPUs (AMD EPYC).", "Together these used 23 vCPU-minutes."]}}